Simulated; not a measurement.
{"formula": "Hf2S3", "space_group": "C2/m", "property": "band gap", "method": {"name": "HSE06, without phonons or spin–orbit coupling", "program": "dft", "known_error": "In our tests HSE06 closed several narrow gaps, of up to 0.3 eV, and an optical one of 0.75 eV. A zero can also be false where the real crystal has a lower symmetry."}, "notes": ["The calculation keeps the crystal's symmetry, so it could miss a gap that needs orbitals or charges to order, or atoms to pair."], "structure": {"cell": {"a": 6.209, "b": 10.741, "c": 6.278, "beta": 109.17}, "sites": [["Hf", "2a", 0, 0, 0], ["Hf", "2d", 0, 0.5, 0.5], ["Hf", "4g", 0, 0.3248, 0], ["S", "4i", 0.2507, 0, 0.7535], ["S", "8j", 0.2488, 0.3319, 0.7396]], "relaxed_in": "r²SCAN", "starting_structure": "a calculated one, made by putting other elements into a structure from the Materials Project or the Crystallography Open Database and relaxing it with the learned potential PET-OMat"}, "values": {"band_gap_eV": 0.0}, "ground_state": {"method": "r²SCAN", "program": "dft", "energy_above_hull_meV_per_atom": 5, "band_gap_eV": 0.0, "band_gap_with_spin_orbit_eV": 0.0, "magnetic_order": "none"}, "run_times": {"this_property": ["HSE06 single point with band energies (10 atoms, 84 k-points, bands at 8 k-points): 2.4 min on 16 vCPUs (AMD EPYC)."]}}